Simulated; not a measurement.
{"material": "A free film of α-PbO₂-type (Pbcn) SnO2 with (001) faces, 3 layers of cations thick, at its crystal's own lattice, bare", "series": ["A free film of a compound in the phase α-PbO₂-type (Pbcn) with (001) faces, 3 layers of cations thick, at its crystal's own lattice, bare. What changes is the compound.", "A free film of α-PbO₂-type (Pbcn) SnO2 with (001) faces, at its crystal's own lattice, bare. What changes is the thickness."], "method": "Plane-wave PAW DFT in VASP 6.6.1, with static nuclei and a 600 eV cutoff, on a neutral periodic film of Sn6O12 with 14 Å of vacuum and a dipole correction. It was cut from the crystal's r²SCAN+rVV10 structure (indexed on a cell of 4.724, 5.730 and 5.230 Å at 90.0°, 90.0° and 90.0°), with a face of 4.724 × 5.730 Å at 90.0°. Energies are on a 2×3 k-mesh that is shifted off Γ. Levels are on a 4×4 one with Γ, which can miss a band's edge, and so are HSE06's energies, as differences from r²SCAN+rVV10's. One-shot HSE06 is HSE06's energy and levels on r²SCAN+rVV10's orbitals, without self-consistency. There is no vibrational energy, substrate or electrode. The learned potential PET-MAD, with an electrostatic term of ours, relaxed 178 arrangements of a face on 1 cut between the layers of cations, with the inside held, and then 10 whole films. It also relaxed 11 starts made from the forms that like films take at another thickness or strain, in a smaller cell or in a like compound. With steps from PET-MAD, r²SCAN+rVV10 relaxed 1 structure. No larger cell was searched, and no other phase unless this film or a like one fell into it. Every atom was free, with no symmetry. The other functionals' values are single points on that structure and on its crystal's. Quantum ESPRESSO's are from its version 7.5, on PseudoDojo's norm-conserving files at 90 Ry. By our own marks, a film keeps its phase if at most a twentieth of its middle layers' bonds break, as few are new, and as vectors they lie within 0.35 Å of the crystal's on average. A bond that moves by over 1.2 Å counts as broken.", "known_errors": ["r²SCAN+rVV10's bare surface energies, as means over Wulff shapes, against 17 measured on oxides, nearly all by calorimetry on powders: 28% off on average (our mark is 25%), and 7 are too large in size; the changes between them are 79% off (mark 50%), and 37 of 49 go the right way. This missed our marks. The measurements disagree too: monoclinic ZrO2 has 3.45 J/m² by its heat of solution (Radha et al., 2009), and 1.93 by that of adsorbing water (Drazin and Castro, 2015).", "r²SCAN+rVV10's shifts of the outer atoms, against 18 from diffraction on TiO2, Al2O3, MgO and ZnO: 64% off on average (our mark is 40%), and 12 are too large in size; 16 of 18 have the right sign. This missed our marks.", "The crystals' ionisation energies in HSE06, one-shot or self-consistent, against 9 from photoemission on oxides and GaN: 7% off on average (our mark is 10%), and 3 are too large in size; the changes between them are 71% off (mark 50%), and 24 of 27 go the right way. This missed our marks.", "A search with twice the effort, from another seed, found a lower form, by over 0.02 J/m², in 0 of 40 bare films that keep their phase. The largest gain was 0.00 J/m², or 0% of their mean surface energy.", "The records give the forms so found, but a film with no such start may have missed as much.", "In PBEsol, Quantum ESPRESSO's energies for each area differ from VASP's by 1.1% on average, in 82 of our bare films.", "On average over the 16 of our bare SnO2 films that had both, one-shot HSE06 differs from self-consistent HSE06 by 1.1% in the energy for each area, +0.05 eV (+0.6%) in the ionisation energy and +0.01 eV (+0.5%) in the gap."], "thickness_at_the_crystal's_density_nm": 0.78, "r²SCAN+rVV10_phase": "Of the 24 bonds that its middle has as cut, it has broken 0, and it has made 0 new. As vectors they lie 0.20 Å from the crystal's. The coordination there is 5.9. So it keeps its phase.", "energies": {"about": "The film's energy over that of its crystal, for the area of its two faces, so it's their mean.", "surface_energy_J_per_m2": {"r²SCAN+rVV10": 1.932, "r²SCAN": 1.713, "PBEsol": 1.555, "LDA": 1.806, "one-shot HSE06": 1.614, "HSE06": 1.598, "PBEsol in Quantum ESPRESSO": 1.562, "spread_as_percent_of_the_main_value": 20}, "the_compound's_usual_phase": "rutile (P4₂/mnm)", "the_film's_energy_over_that_phase's_crystal_meV_per_cation": {"r²SCAN+rVV10": 1129.3, "r²SCAN": 1015.3, "PBEsol": 918.4, "LDA": 1053.8, "one-shot HSE06": 968.9, "HSE06": 959.0}, "its_own_crystal's_part_of_that_meV_per_cation": {"r²SCAN+rVV10": 41.3, "r²SCAN": 50.4, "PBEsol": 42.4, "LDA": 36.8, "one-shot HSE06": 59.5, "HSE06": 59.1}}, "r²SCAN+rVV10_stress": {"about": "The film's stress beyond its crystal's, as the mean of its two faces. It's positive where a face would shrink, and x is along the cell's first axis.", "surface_stress_N_per_m": {"xx": 2.68, "yy": 2.48, "xy": 0.0}}, "levels_eV": {"the_top's_vacuum_over_the_bottom's": {"r²SCAN+rVV10": 0.0, "r²SCAN": 0.0, "PBEsol": 0.0, "LDA": 0.0, "HSE06": 0.0}, "about_the_edges": "Against the vacuum beside each face. The film's own edges are its last filled and first empty levels, wherever in the film they lie. The crystal's edges are those of the bulk, placed by the mean potential at the middle layers' cations, so they leave out surface states and confinement.", "the_film's_own_edges": {"r²SCAN+rVV10": {"top": {"ionisation_energy": 7.52, "electron_affinity": 6.34}, "bottom": {"ionisation_energy": 7.52, "electron_affinity": 6.34}, "gap": 1.18}, "one-shot HSE06": {"top": {"ionisation_energy": 8.38, "electron_affinity": 6.19}, "bottom": {"ionisation_energy": 8.38, "electron_affinity": 6.19}, "gap": 2.19}, "HSE06": {"top": {"ionisation_energy": 8.32, "electron_affinity": 6.14}, "bottom": {"ionisation_energy": 8.32, "electron_affinity": 6.14}, "gap": 2.18}}, "the_crystal's_edges": {"r²SCAN+rVV10": {"top": {"ionisation_energy": 8.42, "electron_affinity": 6.31}, "bottom": {"ionisation_energy": 8.42, "electron_affinity": 6.31}, "gap": 2.1}, "one-shot HSE06": {"top": {"ionisation_energy": 9.27, "electron_affinity": 6.1}, "bottom": {"ionisation_energy": 9.27, "electron_affinity": 6.1}, "gap": 3.17}, "HSE06": {"top": {"ionisation_energy": 9.24, "electron_affinity": 6.06}, "bottom": {"ionisation_energy": 9.24, "electron_affinity": 6.06}, "gap": 3.17}}}, "r²SCAN+rVV10_structure": {"about": "Coordinations are Hoppe's effective ones, with their weighted bond lengths. An anion's charge is Bader's, with its hydrogens'. A face's anions are those down to 1.2 Å under its outer layer of cations.", "space_group_within_0.05_A": "Pnc2", "its_cut_leaves_two_like_faces": true, "the_crystal": {"coordination": 6.0, "bond_A": 2.063, "bader_charge_e": 2.59, "anions": ["8 O on 3 cations at 2.07 Å, -1.30 e"]}, "layers_of_cations_from_the_top": {"coordination": [4.8, 5.9, 4.8], "bond_A": [2.045, 2.052, 2.045], "bader_charge_e": [2.47, 2.59, 2.47]}, "spacings_between_them_A": [2.614, 2.614], "their_changes_from_the_crystal's_percent": [0.0, 0.0], "each_face's_anions_and_any_foreign_ones_inside": {"top": ["2 O on 2 cations at 1.99 Å, -1.19 e", "2 O on 3 cations at 2.13 Å, -1.27 e"], "bottom": ["2 O on 2 cations at 1.99 Å, -1.19 e", "2 O on 3 cations at 2.13 Å, -1.27 e"]}, "cell_A": [[4.724, 0.0, 0.0], [0.0, 5.73, 0.0], [0.0, 0.0, 21.0]], "fractional_positions": {"O": "0.1928 0.4368 0.6678; 0.3004 0.9368 0.6678; 0.7945 0.8727 0.5893; 0.6986 0.3726 0.5893; 0.2285 0.1036 0.5386; 0.2646 0.6036 0.5386; 0.7646 0.1035 0.4614; 0.7285 0.6035 0.4614; 0.2945 0.3726 0.4107; 0.1986 0.8726 0.4107; 0.8004 0.4367 0.3322; 0.6927 0.9367 0.3322", "Sn": "0.0367 0.1608 0.6245; 0.4565 0.6608 0.6245; 0.4966 0.3341 0.5000; 0.9966 0.8340 0.5000; 0.5367 0.6608 0.3755; 0.9564 0.1608 0.3755"}}, "run_times": ["a search of the faces with the learned potential PET-MAD, 2 runs (18 atoms): 83 to 89 s each on 16 vCPUs (Intel Xeon).", "relaxations with the learned potential PET-MAD, 2 runs (18 atoms): 36 to 48 s each on 8 vCPUs (AMD EPYC, Intel Xeon).", "a film's PBEsol single point in Quantum ESPRESSO (18 atoms): 80 s on 16 vCPUs (AMD EPYC).", "a crystal's PBEsol single point in Quantum ESPRESSO (12 atoms): 63 s on 16 vCPUs (Intel Xeon)."]}